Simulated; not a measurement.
{"formula": "Au2O3", "space_group": "Fdd2", "property": "point defect", "of": {"defect": "C on O's site", "site": ["O", "16b", 0.0188, 0.3321, 0.1348]}, "method": {"name": "r²SCAN supercell at one k-point, searched from several starting structures in PBEsol, corrected for its size, and set against HSE06's band edges", "program": "VASP 6.6.1, with our DFT code for the band edges and the permittivity, and pydefect 0.10.1 for the correction", "known_error": "Twenty-four acceptors' levels were 0.26 eV from measured ones on average, and mostly too deep; formation energies were 0.5 eV off for Schottky and Frenkel pairs, nearly all in halides, and a like calculation of neutral oxygen vacancies was 0.8 eV off."}, "notes": ["Charges from 0 to −2 were calculated, in a supercell of 80 atoms whose images lie 10.5 Å apart. There, at one mean-value k-point, away from Γ, VASP relaxed eleven defect structures with PBEsol, and then, with r²SCAN, the best at each charge that the defect held. A relaxation stops, often at its first step in the second functional, once it is predicted to gain under 4 meV more in the first or 8 meV in the second, and that gain is counted. One that runs out of steps may have up to 50 meV left. The size correction (after Kumagai and Oba) uses a static permittivity of 6.1 to 11.2 by axis. Of two sites it is on the one that is lowest at a charge of −2, by 0.95 eV in PBEsol. Its other charges were started only there, and on another site its levels may differ.", "The remaining notes are on the crystal's structure and ground state.", "In our tests on compounds of Rh, Ir, Pd, Pt or Au with oxygen or a halogen, the gap in r²SCAN was typically 30 to 50% narrower than HSE06's, which may itself be too wide."], "caution": "Some of these results are doubtful; see the notes after them.", "values": {"host_band_gap_eV": 2.52, "stable_charges": [0, -1], "further_charges_may_be_stable": true, "transition_levels": [{"charges": "0/-1", "above_valence_band_eV": 2.07, "below_conduction_band_eV": 0.44}], "formation_energy_with_fermi_level_at_valence_band_top_eV": {"0": 6.8, "-1": 8.88}, "formation_energy_with_fermi_level_in_mid_gap_eV": 6.8, "growth_for_these_energies": {"chemical_potentials_from_elements_at_0_K_eV": {"C": -3.62, "O": -0.24}, "in_equilibrium_with": ["elemental Au", "solid CO₂ from the Materials Project"]}, "unpaired_electrons": {"0": 0, "-1": 1}, "capture_of_a_carrier": {"charge_before": -1, "captures": "hole", "zero_phonon_line_eV": 2.07, "relaxation_energy_eV": 0.21, "mean_phonon_energy_meV": 59, "huang_rhys_factor": 3.6, "classical_barrier_to_nonradiative_capture_eV": 4.07, "emission_peak_if_radiative_eV": 1.86, "emission_width_at_300_K_eV": 0.29}}, "structure": {"cell": {"a": 10.539, "b": 12.871, "c": 3.907}, "sites": [["Au", "16b", 0.1168, 0.2045, 0], ["O", "8a", 0, 0, 0.0648], ["O", "16b", 0.0188, 0.3321, 0.1348]], "relaxed_in": "r²SCAN", "starting_structure": "a measured one from the Crystallography Open Database"}, "ground_state": {"method": "r²SCAN", "program": "our DFT code", "energy_above_hull_meV_per_atom": 0, "magnetic_order": "none"}, "notes_on_the_results": {"notes": ["Aligned by the mean electrostatic potential, HSE06's valence-band top lies 0.88 eV below r²SCAN's, and its conduction-band bottom 0.39 eV above r²SCAN's, whose gap is 1.25 eV with the supercell's settings. These values leave out spin–orbit coupling, which narrows the ground state's gap by 0.02 eV. Unless it is said below, a deep level stays put while those edges move, so its depth changes by that edge's shift.", "At a charge of −1, with one unpaired electron and 50% of the atoms' spin on one C, it has 3 Au at 1.97 to 2.00 Å, where O had 3 Au at 2.01 to 2.07 Å. At a charge of 0, it has 3 Au at 1.95 to 1.98 Å, where O had 3 Au at 2.01 to 2.07 Å, and lies 0.3 Å off the site.", "By these energies the crystal can't form from O₂ at 1000 K and 1 bar (−1.10 eV for O), so the growth that needs the least of that gas is taken, whether or not it is the best.", "At a charge of −1 the defect can capture a hole from the valence-band top, which frees 2.07 eV. The atoms then move, by 1.1 amu^½ Å in mass-weighted distance, and give 0.21 eV to phonons, so the emission peaks at 1.86 eV. Of that relaxation, 0.03 eV is the correction for the cell's size, mostly for the ions' polarisation beyond it. The motion and its forces are only those within the cell. By the forces that set off that motion, the phonons' mean energy is 59 meV, and so the Huang–Rhys factor is 3.6. That makes the band 0.26 eV wide at half its height in the cold, and 0.29 eV at 300 K. The two states' parabolas cross 4.1 eV up, which is the classical barrier to capture without light. Any error in HSE06's gap passes into these energies. Stiff modes rule the phonons' mean energy, so the Huang–Rhys factor is a lower bound. In our tests in GaN, this method's emission peaks were 0.15 to 0.9 eV too low.", "No run was made at a positive charge, since the search stops where PBEsol shows no level of the defect's own for more holes, so such a state isn't ruled out.", "Only the nearest neighbours are listed, so longer bonds may be left out. HSE06 often makes so wide a gap too narrow, by a few tenths of an eV or, in the widest, by over 2 eV, so levels may lie further from one edge or both than is given, and one just inside the true gap may be missed. The edges' error also passes into the formation energies of charged states, and of those with a shallow or localised carrier."]}, "run_times": {"this_property": ["Our DFT code, r²SCAN single point (10 atoms, 81 k-points): 7 s on 4 vCPUs (AMD EPYC).", "Our DFT code, HSE06 single point with band energies (10 atoms, 162 k-points, bands at 3 k-points): 98 s on 16 vCPUs (AMD EPYC).", "Our DFT code, r²SCAN single point with band energies (10 atoms, 192 k-points, bands at 4 k-points): 13 s on 4 vCPUs (AMD EPYC).", "Our DFT code, r²SCAN DFPT Γ-point phonons, permittivity and Born charges with their ground state (10 atoms, 160 k-points, further k-points of its own for the field's response): 37 s on 16 vCPUs (AMD EPYC).", "pydefect, finite-size charge corrections, 8 runs: 2 to 3 s each on 4 vCPUs (AMD EPYC), summing to 18 s.", "Its runs, timed or not, include those on the perfect crystal, and any on an element, but not those behind its hull of competing phases."]}}